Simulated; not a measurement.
{"formula": "Cs2AgVCl6", "space_group": "C2/m", "property": "refractive index and optical absorption", "method": {"name": "r²SCAN+U+rVV10 by independent particles, moved to HSE06's gap, without excitons, local fields, phonons or spin–orbit coupling", "program": "dft", "known_error": "We have no test on magnets, and in our tests on 54 other crystals with direct gaps over 1.2 eV, it missed the refractive index measured below the gap by 3% on average."}, "notes": ["The onsets share the error of HSE06's gap. In our tests on 44 magnetic insulators of 3d metals, HSE06 missed the measured gap, mostly an edge of absorption, by 0.7 eV on average, and was usually too wide.", "The remaining notes are on the crystal's structure and ground state.", "In our tests on five chlorides and bromides, the gap in r²SCAN with a U was up to 1.5 eV too narrow.", "r²SCAN+U+rVV10 can choose the wrong magnetic order, or give one to a crystal that really has none.", "With a U, an order of the d orbitals can distort a crystal far more than it really does."], "caution": "Some of these results are doubtful; see the notes after them.", "values": {"refractive_index_at_long_wavelengths": 1.81, "electronic_permittivity": 3.26, "refractive_index_at_589_nm": 1.86, "refractive_index_at_589_nm_by_polarisation": {"nearly perpendicular to the ac plane": 1.83, "at 10° from a": 1.83, "nearly perpendicular to the ab plane": 1.93}, "birefringence_at_long_wavelengths": 0.053, "birefringence_at_589_nm": 0.097, "abbe_number": null, "onset_of_direct_absorption_at_1_per_μm_eV": 2.58, "onset_above_band_gap_eV": 0.06, "onset_of_direct_absorption_at_10_per_μm_eV": 4.38, "direct_absorption_at_589_nm_per_μm": 0, "efficiency_of_an_ideal_solar_cell_0.5_μm_thick_by_direct_absorption_percent": 7.0}, "structure": {"cell": {"a": 12.326, "b": 7.123, "c": 6.357, "beta": 90.14}, "sites": [["Cs", "4i", 0.3334, 0, 0.2391], ["Ag", "2a", 0, 0, 0], ["V", "2c", 0, 0, 0.5], ["Cl", "4i", 0.161, 0, 0.7175], ["Cl", "8j", 0.0811, 0.2426, 0.2871]], "relaxed_in": "r²SCAN+U+rVV10 (U = 1 eV on V)", "starting_structure": "a calculated one, made by putting other elements into a structure from the Materials Project or the Crystallography Open Database and relaxing it with the learned potential PET-OMat"}, "ground_state": {"method": "r²SCAN+U+rVV10", "program": "dft", "energy_above_hull_meV_per_atom": 0, "magnetic_order": "antiferromagnetic", "kind_of_order_is_decided_in_this_method": false}, "notes_on_the_results": {"notes": ["Every transition is moved up by 1.30 eV, which makes the least direct gap 2.55 eV, as in HSE06. The band gap in HSE06 is 2.52 eV, and without phonons nothing is absorbed between the two.", "The transition across r²SCAN+U+rVV10's least direct gap is forbidden or nearly so: its Kane energy 2|p|²/m is under 0.01 eV. No transition at that point up to 3.0 eV higher has a mean Kane energy of 1 eV.", "Some polarisation reaches 1 per μm at 2.57 eV, and each has done so by 2.72 eV. But they don't all reach it at once until 3.82 eV.", "Up to 10 eV, the mean ε₂, smoothed by 0.1 eV, has 5 peaks, of which the lowest in energy and the most prominent are 0.64 at 2.7 eV, 0.63 at 4.4 eV, 1.8 at 6.4 eV and 2.8 at 8.0 eV.", "The mean index rises by 0.1498 from 656 to 486 nm, for an Abbe number of 5.8, which doesn't count, since the crystal absorbs at or near those wavelengths.", "Sunlight (AM1.5G) offers 5.9 mA/cm² above the band gap of 2.52 eV, of which a film 500 nm thick on a mirror, with no reflection at its front, absorbs 3.5. With only the radiative loss of a perfect absorber with that gap, a film's efficiency would be 7.0%. That is as uncertain as the absorption near the edge.", "The shift exceeds the gap that it corrects, so the strength of the absorption near the edge is uncertain. Where that absorption is strong, the index is uncertain too, even at long wavelengths. In a magnet one shift for all transitions is crude, and those within an ion's own shell, which colour many such crystals, are missing.", "The remaining notes are on the crystal's structure and ground state.", "The crystal's structure is within 0.1 Å of space group P-3m1.", "The crystal's relaxation began in space group P-3m1 with 10 atoms in the primitive cell, and didn't keep that symmetry.", "The magnetic order is undecided, since the lowest states are too close to rank with confidence.", "The gap depends on the order: in r²SCAN+U+rVV10 and on the same k-points, another state, with a net moment of 2.0 μB per formula unit, has a gap that is 0.11 eV narrower."]}, "run_times": {"this_property": ["HSE06 single point with band energies (20 atoms, 18 k-points, bands at 5 k-points, spin-polarised): 4.1 min on 16 vCPUs (Intel Xeon).", "r²SCAN+U+rVV10 single point with independent-particle optics (20 atoms, 81 k-points, 201 bands, k·p interpolation between the k-points, spin-polarised): 2.0 min on 16 vCPUs (Intel Xeon).", "r²SCAN+U+rVV10 single point with independent-particle optics (20 atoms, 81 k-points, 1 k-point for the optics, 41 empty bands, spin-polarised): 1.7 min on 16 vCPUs (Intel Xeon).", "Together these used 2.1 vCPU-hours."]}}